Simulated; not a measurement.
{"formula": "Sc2CoSi", "space_group": "Amm2", "property": "Bader charges", "method": {"name": "r²SCAN, with Bader's analysis of the density", "program": "our DFT code", "known_error": "In our tests on over 100 crystals, our DFT code's and VASP's mean charges of an element differed by 0.01 e in the median, and by about 0.3 e at most, in perchlorates, where our DFT code's match a calculation with all the electrons."}, "notes": ["A Bader charge is not an oxidation state: in a salt it's usually smaller, and in an alloy it also counts how the atoms share the space.", "Our own script averages the atoms' charges, and gives any maximum of the density on a bond between two like atoms of a non-metal or metalloid to those atoms.", "Electrons between the atoms, as in an electride, count as an atom's unless the density has a maximum there.", "The remaining notes are on the crystal's structure and ground state.", "r²SCAN puts the magnetic metals Cr, Fe and Co too low in energy beside many of their compounds, so one that has been made can seem unstable, most of all where that element is among its competing phases.", "r²SCAN can give a metal moments that are too large, or that the real one lacks, and can choose the wrong order."], "values": {"mean_charges_e": {"Sc": 1.48, "Co": -1.44, "Si": -1.52}, "mean_basin_volumes_Å3": {"Sc": 11.7, "Co": 22.3, "Si": 23.8}}, "structure": {"cell": {"a": 4.012, "b": 3.426, "c": 10.127}, "sites": [["Sc", "2a", 0, 0, 0], ["Sc", "2b", 0.5, 0, 0.2912], ["Co", "2a", 0, 0, 0.7111], ["Si", "2b", 0.5, 0, 0.578]], "relaxed_in": "r²SCAN", "starting_structure": "a calculated one from the Alexandria database"}, "ground_state": {"method": "r²SCAN", "program": "our DFT code", "energy_above_hull_meV_per_atom": 110, "magnetic_order": "antiferromagnetic"}, "run_times": {"this_property": ["Our DFT code, r²SCAN single point with Bader charges (8 atoms, 1,650 k-points, spin-polarised): 2.2 min on 16 vCPUs (AMD EPYC)."]}}